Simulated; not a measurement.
{"formula": "KNa5Se3", "space_group": "Cmcm", "property": "spin–orbit splittings at the band edges", "method": {"name": "r²SCAN with spin–orbit coupling", "program": "dft", "known_error": "In our tests on 11 semiconductors with no atom heavier than tellurium, r²SCAN's split-off energies were typically 5% under the measured ones (in Carrier and Wei, arXiv:cond-mat/0403409), while its gaps are usually too narrow, and its spin splittings have had only one test against measurement (Sakano et al., arXiv:1205.3005)."}, "notes": ["The bands, and so the gap, were made self-consistent with spin–orbit coupling, with no atom moved.", "The crystal has an inversion, which with time reversal keeps every level twofold, so no band's spins are split.", "The remaining notes are on the crystal's structure and ground state.", "The gap in r²SCAN+rVV10 is typically 20 to 30% too narrow, by our tests."], "structure": {"cell": {"a": 4.68, "b": 15.774, "c": 12.983}, "sites": [["K", "4c", 0, 0.1386, 0.25], ["Na", "4a", 0, 0, 0], ["Na", "8f", 0, 0.1948, 0.5684], ["Na", "8f", 0, 0.4563, 0.1381], ["Se", "4c", 0, 0.918, 0.25], ["Se", "8f", 0, 0.3743, 0.5547]], "relaxed_in": "r²SCAN+rVV10", "starting_structure": "a calculated one from the Alexandria database"}, "values": {"r²SCAN_gap_without_the_coupling_eV": 2.56, "r²SCAN_gap_with_the_coupling_eV": 2.48, "valence_top_at": "Γ", "conduction_bottom_at": "Γ", "valence_spin_splitting_meV": 0, "valence_spin_splitting_coefficient_α_eV_Å": 0, "conduction_spin_splitting_meV": 0, "conduction_spin_splitting_coefficient_α_eV_Å": 0}, "ground_state": {"method": "r²SCAN+rVV10", "program": "dft", "energy_above_hull_meV_per_atom": 56, "magnetic_order": "none"}, "notes_on_the_results": {"notes": ["Without the coupling, neither edge is a threefold level that lies clear of the other bands, so no split-off energy is given."]}, "run_times": {"this_property": ["r²SCAN single point, 2 runs (18 atoms): 21 s (24 k-points) and 37 s (96 k-points) on 4 vCPUs (Intel Xeon).", "r²SCAN single point with band energies (18 atoms, 24 k-points, bands at 44 k-points): 24 s on 16 vCPUs (Intel Xeon).", "r²SCAN single point with band energies, 2 runs (18 atoms, 24 k-points): 20 s (bands at 7 k-points) and 26 s (bands at 16 k-points) on 4 vCPUs (Intel Xeon).", "r²SCAN+SOC single point with band energies (18 atoms, 24 k-points, with a search for the band edges over many further k-points): 31 s on 16 vCPUs (Intel Xeon).", "Together these used 22 vCPU-minutes."]}}